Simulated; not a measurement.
{"property": "XPS core-level shifts at a defect", "host": "α-quartz SiO₂", "formula": "SiO2", "space_group": "P3_221", "defect": "a vacancy of O next to an interstitial H", "symbol": "v_O–H_i(-1)", "charge": -1, "series": ["Core-level shifts of the host's atoms around an interstitial guest next to a vacancy of O in α-quartz SiO₂"], "method": "Every value is calculated by DFT, and not measured, in the plane-wave PAW program VASP 6.6.1. The cell has 144 sites, on a lattice from r²SCAN in our DFT code, with one mean-value k-point, a cutoff of 410 eV and the PAW files H, O and Si_GW. The start is the lowest state of this charge in an earlier search of many sites, shapes and spins, in r²SCAN and HSE06. Its relaxation is in the meta-GGA r²SCAN, as a closed shell. That state's bonds, charges and core levels are used to choose at most three atoms, within 5.5 Å of the defect. On that structure, r²SCAN, the screened hybrid HSE06 and the GGA PBEsol give each one's binding energy as the difference of two total energies (ΔSCF), without and with a whole core hole. Its electron leaves the cell, the valence electrons relax, and the atoms and the other core electrons are held. The hole has no spin, and there is no spin–orbit coupling. Such an energy holds a constant of the PAW file, so only its shift is given, from a reference in the same supercell. Our own code aligns each cell with the perfect one by its far atoms' core levels, and takes out the potential of a charged defect's images, as Kumagai and Oba's point charges (Phys. Rev. B 89, 195205) in the crystal's calculated static permittivity. Bader charges are from critic2, with the smooth valence density summed in the whole density's basins, so they can differ from all-electron ones. The warm-ups start from neutral atoms' density, which in a charged cell draws a harmless warning from VASP's mixer (BRMIX).", "definitions": "A positive shift is to a higher binding energy. It's that between two peaks of one sample, with one Fermi level, in the limit of few defects. A defect that moves the Fermi level also moves all the peaks together, which isn't counted. A charged defect's own potential is counted, with no screening by free carriers or by a nearby defect of the other sign. The initial-state part is from the Kohn–Sham core level in the ground state, and the screening part is the rest, which is negative where the electrons screen the hole better than at the reference. The final state is the one that an SCF with a closed shell reached, and there are no satellites, widths or intensities. Few atoms lie beside a dilute defect, so a shift doesn't show that its peak could be seen. A small v is a vacancy.", "lab_check": "This method missed its lab check, whose mark was a mean miss of 25%. On 36 shifts of a host's atom with one or two known bonds changed, r²SCAN's mean miss was 0.63 eV, or 56% of the measured shifts' mean size (59% in HSE06 and 52% in PBEsol). Of the 34 that were measured at 0.3 eV or more, it gave 33 the right sign and 1 almost no shift, but it gave the smaller shift of Si–H in silicon the wrong sign. All are lines of O, C, Si, Ge or As, so no metal's line was checked, and none was measured at a lone defect in a bulk crystal. They are of the same bond at a surface, at an interface or in a film, where its strain, screening and charge differ. Our shift was too large in 13 of the 14 where our defect was charged (mostly O–H), and too small in 15 of the 22 where it was neutral. On 6 shifts between two forms of a guest, mostly in heavily doped or implanted samples, r²SCAN's mean miss was 2.55 eV (89%), with every sign right. Most of that miss is from two shifts in SiO₂ between forms of opposite charge, which it made about 2.5 times too large.", "known_error": "In our tests in r²SCAN, a cell about twice as large moved 35 shifts at 16 charged defects by a mean 0.02 eV (1.5% of their mean size) and at most 0.08, and 12 shifts at 6 neutral ones by a mean 0.04 eV (6%) and at most 0.15, at a deep defect in silicon. A cutoff of 600 eV with harder PAW files for the light elements moved 20 shifts by a mean 0.01 eV (0.7%). Like atoms' core levels in the perfect cells differ by up to 0.04 eV, and mostly by under 0.01, so a shift of under 0.1 eV means little. Searching 61 defects again, with three times the random moves, found a lower state at 7 of their 183 stable charges (4%).", "notes": ["H has no core level.", "In our tests on a few gas molecules, the frozen core of this PAW file for Si made Si 2p shifts about 10% larger than all-electron ΔSCF's in PySCF with bonds to F or Cl, and about 20% with bonds to O."], "lines": [{"line": "Si 2p", "atom": "Si2", "which": "the Si whose bonds the defect changes most, or one of several such, which is on or near a site of its own, 1.2 Å from the nearest part of the defect", "neighbours_in_r²SCAN": "1 H at 1.53 Å, 3 O at 1.69 to 1.77 Å and 1 Si at 2.43 Å", "Bader_charge_in_r²SCAN_e": 2.79, "against": "the line of Si in the perfect crystal", "shift_eV": {"r²SCAN": -2.72, "HSE06": -2.68, "PBEsol": -2.58}, "agreement_between_methods": "The three methods agree on the sign. They span 0.14 eV, or 5% of their mean size.", "parts_in_r²SCAN_eV": {"initial_state": -2.01, "screening": -0.71}, "alignment_and_images_included_in_r²SCAN_eV": -0.74, "reference_sites_in_r²SCAN": [{"neighbours": "4 O at 1.61 to 1.62 Å", "Bader_charge_e": 3.23}]}, {"line": "O 1s", "atom": "O6", "which": "of the O at and around the defect, the one with the largest initial-state shift, which is on or near a site of its own, 2.4 Å from the nearest part of the defect", "neighbours_in_r²SCAN": "2 Si at 1.59 to 1.77 Å", "Bader_charge_in_r²SCAN_e": -1.61, "against": "the line of O in the perfect crystal", "shift_eV": {"r²SCAN": -2.48, "HSE06": -2.5, "PBEsol": -2.38}, "agreement_between_methods": "The three methods agree on the sign. They span 0.12 eV, or 5% of their mean size.", "parts_in_r²SCAN_eV": {"initial_state": -2.06, "screening": -0.42}, "alignment_and_images_included_in_r²SCAN_eV": -0.72, "reference_sites_in_r²SCAN": [{"neighbours": "2 Si at 1.61 to 1.62 Å", "Bader_charge_e": -1.62}]}], "structure_in_r²SCAN": {"shape": "One H lies between the sites, with 1 Si at 1.53 Å. A 2-fold site of O is empty, 1.59 Å from the H. Of the host's other atoms, these have drawn together: Si–Si from 3.06 to 2.43 Å.", "largest_force_eV_per_Å": 0.03, "triplet_above_the_closed_shell_at_this_structure_and_k_point_eV": 3.89, "nearest_and_most_shifted_atoms": {"columns": "atom, x, y and z (Å from the defect's middle), Bader charge (e), and initial-state shift (eV; O 1s and Si 2p) from its own site in the perfect crystal, or for one of the defect's own atoms from its reference", "rows": ["H1 -0.778 -0.144 -0.073 -0.69 –", "Si2 0.500 -0.597 -0.772 +2.79 -2.01", "Si3 1.667 1.098 0.514 +2.01 -1.71", "O4 -0.241 -0.367 -2.298 -1.61 -1.62", "O5 0.322 -2.175 -0.189 -1.61 -1.66", "O6 2.029 -1.020 -1.550 -1.61 -2.06", "O7 0.729 2.268 1.248 -1.62 -1.04", "O8 2.614 0.608 1.787 -1.62 -1.07", "O9 -1.794 -1.904 1.475 -1.62 -0.97", "O10 -2.302 1.957 -0.422 -1.62 -0.70", "O11 -2.328 0.677 1.930 -1.62 -0.71", "O12 2.708 1.900 -0.479 -1.62 -1.15", "O13 -2.729 -1.213 -1.750 -1.62 -0.85", "Si14 -1.770 -0.706 2.549 +3.23 -0.74", "Si15 -0.720 -2.901 0.779 +3.22 -1.10", "Si16 -3.216 1.290 0.728 +3.23 -0.61", "Si17 3.008 -0.733 -2.763 +3.22 -1.15"]}, "primitive_cell_Å": ["4.9192 0.0000 0.0000", "-2.4596 4.2602 0.0000", "0.0000 0.0000 5.4160"], "supercell_matrix": [[-2, 1, 0], [-2, -3, 0], [2, 1, 2]], "nearest_image_Å": 13}, "run_times": ["r²SCAN relaxation in VASP, with core levels and a triplet's single point (144 atoms): 640 s on 16 vCPUs (AMD EPYC).", "r²SCAN relaxation of the perfect cell in VASP, with core levels and Bader charges (144 atoms): 271 s on 16 vCPUs (Intel Xeon).", "r²SCAN single point in VASP, and its Bader charges in critic2, 2 runs (144 atoms): 185 to 191 s each on 16 vCPUs (AMD EPYC).", "r²SCAN single points without a core hole and with each, in VASP, from a semilocal warm-up, 3 runs (144 atoms): 248 to 373 s each on 16 vCPUs (AMD EPYC, Intel Xeon).", "HSE06 single point without a core hole, in VASP, from a semilocal warm-up, 2 runs (144 atoms): 608 to 915 s each on 16 vCPUs (AMD EPYC).", "HSE06 single point with a core hole, in VASP, from a semilocal warm-up, 4 runs (144 atoms): 571 to 1,044 s each on 16 vCPUs (AMD EPYC, Intel Xeon).", "PBEsol single points without a core hole and with each, in VASP, from a semilocal warm-up, 3 runs (144 atoms): 152 to 204 s each on 16 vCPUs (AMD EPYC).", "PBEsol single point without a core hole, in VASP, from a semilocal warm-up (144 atoms): 74 s on 16 vCPUs (Intel Xeon)."]}